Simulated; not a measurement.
{"formula": "Cu2BeSnS4", "space_group": "I-42m", "property": "Bader charges", "method": {"name": "r²SCAN, with Bader's analysis of the density", "program": "our DFT code", "known_error": "In our tests on over 100 crystals, our DFT code's and VASP's mean charges of an element differed by 0.01 e in the median, and by about 0.3 e at most, in perchlorates, where our DFT code's match a calculation with all the electrons."}, "notes": ["A Bader charge is not an oxidation state: in a salt it's usually smaller, and in an alloy it also counts how the atoms share the space.", "Our own script averages the atoms' charges, and gives any maximum of the density on a bond between two like atoms of a non-metal or metalloid to those atoms.", "The values leave out spin–orbit coupling.", "The remaining notes are on the crystal's structure and ground state.", "The ground state's two gaps alone don't show whether spin–orbit coupling has inverted the bands.", "r²SCAN puts Cu's and Ag's filled d levels too high, so such a compound's gap is typically 0.6 to 1.1 eV too narrow, and can close."], "values": {"mean_charges_e": {"Cu": 0.53, "Be": 1.67, "Sn": 1.55, "S": -1.07}, "mean_basin_volumes_Å3": {"Cu": 13.5, "Be": 2.1, "Sn": 18.2, "S": 24.8}}, "structure": {"cell": {"a": 5.23, "c": 10.708}, "sites": [["Cu", "4d", 0, 0.5, 0.25], ["Be", "2a", 0, 0, 0], ["Sn", "2b", 0, 0, 0.5], ["S", "8i", 0.2243, 0.2243, 0.1255]], "relaxed_in": "r²SCAN", "starting_structure": "a calculated one, made by putting other elements into a structure from the Materials Project or the Crystallography Open Database and relaxing it with the learned potential PET-OMat"}, "ground_state": {"method": "r²SCAN", "program": "our DFT code", "energy_above_hull_meV_per_atom": 26, "magnetic_order": "none"}, "run_times": {"this_property": ["Our DFT code, r²SCAN single point with Bader charges (8 atoms, 245 k-points): 19 s on 4 vCPUs (Intel Xeon)."]}}